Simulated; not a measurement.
{"formula": "FeRu3O6", "space_group": "Cmmm", "property": "magnetic moments under pressure", "method": {"name": "r²SCAN+U (U = 2.5 eV on Fe), from cells of slightly less and more volume with the shape and atoms relaxed, at 0 K", "program": "dft", "known_error": "In our tests of r²SCAN on three strongly magnetic metals, the net moment's fall with pressure was within 12% of the measured one in two of them, but three times too small in YFe₂, and in 29 crystals whose d ln m/d ln V was 1 or more, another meta-GGA found no magnetic order in half, and typically differed by a factor of two in the rest."}, "notes": ["The remaining notes are on the crystal's structure and ground state.", "r²SCAN+U can choose the wrong magnetic order, or give one to a crystal that really has none."], "caution": "Some of these results are doubtful; see the notes after them.", "values": {"log_moment_slope_with_log_volume": null, "hydrostatic_bulk_modulus_GPa": null}, "structure": {"cell": {"a": 7.157, "b": 10.336, "c": 2.989}, "sites": [["Fe", "2a", 0, 0, 0], ["Ru", "2b", 0.5, 0, 0], ["Ru", "4f", 0.25, 0.25, 0.5], ["O", "4j", 0, 0.1496, 0.5], ["O", "8p", 0.1896, 0.3681, 0]], "relaxed_in": "r²SCAN+U (U = 2.5 eV on Fe)", "starting_structure": "a calculated one from the Alexandria database"}, "ground_state": {"method": "r²SCAN+U", "program": "dft", "energy_above_hull_meV_per_atom": 162, "magnetic_order": "ferrimagnetic"}, "notes_on_the_results": {"notes": ["Under pressure the cell's shape doesn't follow smoothly, so the numbers that follow may be far off, and don't count as results. With 2% less and more volume (steps of 0.02 in ln V), and the shape and atoms relaxed, in the same magnetic order, the pressure changes by +4.25 and −3.71 GPa, which is a bulk modulus of 199 GPa. Each 1% of volume changes a by 0.42%, b by 0.05% and c by 0.54%. The integral of the spin density's size, which is 0.80 μB per atom, changes by −1.19% when squeezed and by +1.19% when stretched, so d ln m/d ln V is 0.60. The net moment changes by −0.013 and +0.031 μB per formula unit.", "The remaining notes are on the crystal's structure and ground state.", "The crystal comes out as a metal with its U, which suits insulators: a U favours moments, and an order of charges or orbitals that would open a gap can be missed.", "The ground state leaves out spin–orbit coupling, which is strong on Ru, and can change or remove the moments, and with them the order and any gap."]}, "run_times": {"this_property": ["r²SCAN+U relaxation in a fixed cell, 8 runs (10 atoms, 832 k-points, spin-polarised): from 11 s (2 steps) to 62 s (4 steps) on 16 vCPUs, summing to 4.2 min."]}}